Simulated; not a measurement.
{"subject": "A step of wet etching: the Ti–O bond of Ti(OH)₃–OTi(OH)₃, attacked in water by HF₂⁻, with 3 further water molecules", "context": "The cluster is a free molecule that stands for one site of TiO₂, with no lattice to hold it. A metal starts with at most four neighbours here, fewer than it has in many solids, and so may react far more easily than its film. Its levels include its uptake of water, which is taken to be fast, so they aren't like for like with a nonmetal's. It can take up only the case's own few waters, which it shares with any second metal, so it may still have too few. The etchant is met in buffered and dilute HF. Clusters and etchants are crossed systematically, so this needn't be a workable etch, and one step's rate isn't a film's etch rate.", "cluster_smiles": "[OH][Ti]([OH])([OH])[O:2][Ti:1]([OH])([OH])[OH]", "etchant_smiles": "[F-:3].F", "numbered_atoms": "1 is the centre, 2 leaves it, and 3 or an atom like it attacks. Protons on N, O, S and halogens are free to move, so the names are of the starting forms.", "total_charge": -1, "method": {"search": "A learned potential (OrbMol-v2), with a correction for the solvent that we fitted to DFT, searched at random for the complexes, intermediates and saddles, with protons passing directly or by way of the other molecules. It kept only paths on which the named etchant breaks the named bond, though a water may bind the centre too, and which leave the cluster's other bonds whole. So an attack by another of the molecules, on another bond or on a capping group may be faster. It also left out structures with a further bridge to a metal, which can be much lower. Most of that search ran on a quicker network that we taught to copy the potential, which then refined the lowest. A second search tried more of the waters on each metal, and other ways of sharing them and their protons, at the minima and saddles of the likelier paths, and a third did so again at those that then seemed to decide the barrier. DFT converged those that seemed clearly lower, and ωB97M-V chose among them. B3LYP-D4 binds each of a metal's ligands about 10 kJ/mol more weakly than ωB97M-V. That, and its liking for H₃O⁺, were then allowed for in choosing those forms, the paths and the side wells. All structures are closed shells, so no path by way of radicals, or of the solid's own electrons and holes, was searched.", "structures_and_vibrations": "B3LYP-D4 in PySCF, in a C-PCM continuum of water with SMD's radii (but at least 2 Å for metals), then converged the lowest candidates, followed each saddle downhill to both its ends by relaxations in short steps, and gave the vibrations, by differences of its forces. Its basis is def2-SVP on H to F, and def2-TZVP on heavier atoms without the main groups' f functions, with diffuse functions on N, chalcogens and halogens. Every structure, vibration and energy here is from DFT or beyond. ", "energies": "Final energies are single points by PySCF, in the def2-TZVPD basis with density fitting, in SMD's continuum of water at 25 °C, with SMD18's radii for Br and I and at least 2 Å for each metal. Elements past Kr have def2's scalar-relativistic core potentials, and there is no other relativity, no spin–orbit coupling and no counterpoise correction. The second continuum is C-PCM, with 1.2 times the van der Waals radii (1.32 Å for H, and at least 2.4 Å for metals) and no surface tensions. The values in a vacuum are on the same structures. There most ions with two or more negative charges don't bind their last electrons, which only the basis holds in. CCSD(T) is a composite estimate of its basis limit in a vacuum, with ωB97M-V's solvation energy added: Hartree–Fock in quadruple zeta, MP2's correlation extrapolated from triple and quadruple zeta (both by PySCF), and Psi4's DLPNO-CCSD(T) less its local MP2 in triple zeta, with its normal cut-offs, but for a tight one on pairs and looser ones on triples. The bases are jun-cc-pV(n+d)Z for H, B to F and Al to Cl, cc-pwCVnZ for the d block, and aug-cc-pwCVnZ less its highest diffuse shell for the heavier p block, with core potentials from Cu on. The d block's outer cores and the heavier p block's d shells are correlated, and other cores are frozen. On 14 small reactions of ours, the local approximation was 0.014 eV (0.6% of their mean size) from canonical CCSD(T) on average, and at most 0.04 eV (3%), and bound every complex a little too weakly.", "charges_and_bond_orders": "Charges, Wiberg's bond orders (both in intrinsic atomic orbitals) and frontier levels are ωB97M-V's in SMD. Atoms are numbered by their lines in that point's own structure, and angles are in degrees.", "free_energies": "A free energy adds to each method's energy the zero-point and thermal terms of a rigid rotor and harmonic oscillator, with Grimme's free-rotor entropy for soft modes, at 1 mol/L. Each state is the lowest arrangement that was found for it, with no symmetry number or entropy of conformers, so values are for one bond. Changes of conformer and of hydrogen bonds, the moves of protons away from an intermediate's centre or within the reactants' and products' complexes, and a metal's uptake of water are all taken to be fast.", "barriers_and_rates": "The barrier is the largest rise in free energy along the path, from the separate reactants, their complex, or any intermediate that is reached before that rise's top. B3LYP-D4, with estimated thermal terms, judges which minima off the path are so reached. But where such a minimum seemed deep enough to raise the barrier, and its way in lay within about 30 kJ/mol of that top, ωB97M-V at 25 °C settles it for all methods. Every method's barrier is along the path that is lowest by ωB97M-V, which needn't be its own lowest. Rates are Eyring's, with no tunnelling or recrossing. The continuum is that of pure water at 25 °C at every temperature, which is a rough stand-in for a hot or concentrated bath, and its own entropy is counted in the energy. Bringing molecules together costs a gas's entropy here, so a barrier from the separate reactants probably grows too fast with temperature, by roughly 15 kJ/mol in 100 K, and these rates give no reliable activation energy."}, "known_errors": "These calculations missed their check against measurements, in every method. On 31 measured rates of molecules in water, ωB97M-V's barriers are 13 kJ/mol (17%) off on average, which is over a hundredfold in rate. It orders 49 of 53 clearly different pairs of molecules' rates rightly, but its differences are about as far off as the measured ones are large. Against 19 etch rates of Si, Ge and their compounds, each taken as one site's barrier, it's 27 kJ/mol (30%) off, and orders only 16 of 21 clear pairs rightly, so it doesn't predict selectivities. Its 22 activation energies are 30 kJ/mol (51%) too low on average. No molecule tested an oxidation, fluoride's attack on Si, or any bond of Si or Ge but Si–O, and nothing tested HfO₂, ZrO₂, a low-k film or any III–V compound but AlN. For metals, ωB97M-V's barriers are 15 kJ/mol (29%) too low on average for eight exchanges on dissolved Al and Ga. Against nine etch rates of metals' oxides they are 44 (54%) too low, and order only 8 of 14 clear pairs rightly. In our own tests, three new searches in place of the one, with an earlier and less thorough way of following them up, moved 102 barriers by 4 kJ/mol (6%) on average, 13 of them by over 10, and by at most 26. Converging and vibrating the structures again in a triple-zeta basis on every atom moved 21 smaller cases' barriers by 1.2 kJ/mol (1.4%) on average, and by at most 4. The forces leave out the grid's response. Adding it, on a finer grid, moved 34 structures' free energies by 0.3 kJ/mol on average (0.4% of a typical barrier), and by at most 3.", "separate_reactants": {"about": "The zero of every level is the cluster alone at 1 mol/L, and the etchant together with its waters at 1 mol/L, each in the continuum. Its metal has taken up no more water there, so the other levels include any that it then binds. The etchant's waters are arranged as in a further search, for forms with fewer hydrogen bonds, whose softer vibrations lower the free energy. ", "cluster": {"centre": "Ti6", "centre's_charge": 1.53, "centre's_neighbours": [{"atoms": "Ti6–O5", "group": "O(Ti), which leaves", "length_ang": 1.803, "bond_order": 0.99, "charge": -0.75, "hydrogen_bonds_accepted": 0}, {"atoms": "Ti6–O7", "group": "OH", "length_ang": 1.813, "bond_order": 0.99, "charge": -0.79, "hydrogen_bonds_accepted": 0, "angle_from_the_leaving_atom": 113}, {"atoms": "Ti6–O8", "group": "OH", "length_ang": 1.843, "bond_order": 0.87, "charge": -0.8, "hydrogen_bonds_accepted": 1, "angle_from_the_leaving_atom": 102}, {"atoms": "Ti6–O9", "group": "OH", "length_ang": 1.822, "bond_order": 0.96, "charge": -0.8, "hydrogen_bonds_accepted": 0, "angle_from_the_leaving_atom": 112}], "highest_filled_eV": -11.124, "lowest_empty_eV": 0.459}, "etchant_with_its_waters": {"molecules": "HF₂⁻ + 3 H₂O", "highest_filled_eV": -11.33, "imaginary_modes_counted_as_real_per_cm": ["52i"]}}, "mechanism": "binding first: the metal takes a new group, beside its waters or in place of one, and the bond breaks afterwards", "lowest_path_found": [{"point": "the reactants' complex", "molecules": "Ti₂H₆O₇ + HF₂⁻ + 3 H₂O", "free_energy_at_25_C_kJ_per_mol": {"ωB97M-V": 10.1, "PBE0-D3(BJ)": -1.8, "r²SCAN-D4": -8.3, "LC-ωPBE-D3(BJ)": 13.6, "ωB97M-V in C-PCM": 1.2}, "energy_without_thermal_terms_by_ωB97M-V_kJ_per_mol": -78.5, "centre": "Ti6", "centre's_charge": 1.52, "centre's_neighbours": [{"atoms": "Ti6–O5", "group": "O(Ti), which leaves", "length_ang": 1.816, "bond_order": 0.92, "charge": -0.78, "hydrogen_bonds_accepted": 0}, {"atoms": "Ti6–O7", "group": "OH", "length_ang": 1.832, "bond_order": 0.91, "charge": -0.81, "hydrogen_bonds_accepted": 1, "angle_from_the_leaving_atom": 109}, {"atoms": "Ti6–O8", "group": "OH", "length_ang": 1.807, "bond_order": 1.02, "charge": -0.8, "hydrogen_bonds_accepted": 0, "angle_from_the_leaving_atom": 110}, {"atoms": "Ti6–O9", "group": "OH", "length_ang": 1.827, "bond_order": 0.96, "charge": -0.8, "hydrogen_bonds_accepted": 0, "angle_from_the_leaving_atom": 111}]}, {"point": "saddle 1", "what": "Between the two ends of its descents, Ti6–F10 forms.", "unstable_mode_per_cm": "94i", "that_mode_mostly_changes": ["Ti6–F10"], "free_energy_at_25_C_kJ_per_mol": {"ωB97M-V": 15.3, "PBE0-D3(BJ)": 24.1, "r²SCAN-D4": 2.5, "LC-ωPBE-D3(BJ)": 26.9, "ωB97M-V in C-PCM": -1.9}, "energy_without_thermal_terms_by_ωB97M-V_kJ_per_mol": -80.5, "centre": "Ti6", "centre's_charge": 1.48, "centre's_neighbours": [{"atoms": "Ti6–O5", "group": "O(Ti), which leaves", "length_ang": 1.781, "bond_order": 1.06, "charge": -0.77, "hydrogen_bonds_accepted": 0}, {"atoms": "Ti6–O7", "group": "OH", "length_ang": 1.812, "bond_order": 1.03, "charge": -0.8, "hydrogen_bonds_accepted": 0, "angle_from_the_leaving_atom": 104}, {"atoms": "Ti6–O8", "group": "OH", "length_ang": 1.873, "bond_order": 0.79, "charge": -0.84, "hydrogen_bonds_accepted": 1, "angle_from_the_leaving_atom": 108}, {"atoms": "Ti6–O9", "group": "OH", "length_ang": 1.851, "bond_order": 0.89, "charge": -0.84, "hydrogen_bonds_accepted": 0, "angle_from_the_leaving_atom": 116}, {"atoms": "Ti6–F10", "group": "F", "length_ang": 2.703, "bond_order": 0.08, "charge": -0.63, "hydrogen_bonds_accepted": 2, "angle_from_the_leaving_atom": 79}]}, {"point": "intermediate 1", "what": "an intermediate with the bond whole, and a new group other than water on the metal", "molecules": "Ti₂H₇O₇F + F⁻ + 3 H₂O", "free_energy_at_25_C_kJ_per_mol": {"ωB97M-V": -22.9, "PBE0-D3(BJ)": -22.7, "r²SCAN-D4": -35.8, "LC-ωPBE-D3(BJ)": -16.9, "ωB97M-V in C-PCM": -30.0}, "energy_without_thermal_terms_by_ωB97M-V_kJ_per_mol": -120.5, "centre": "Ti6", "centre's_charge": 1.56, "centre's_neighbours": [{"atoms": "Ti6–O5", "group": "O(Ti), which leaves", "length_ang": 1.819, "bond_order": 0.93, "charge": -0.76, "hydrogen_bonds_accepted": 0}, {"atoms": "Ti6–O7", "group": "OH", "length_ang": 1.869, "bond_order": 0.81, "charge": -0.82, "hydrogen_bonds_accepted": 1, "angle_from_the_leaving_atom": 117}, {"atoms": "Ti6–O8", "group": "OH", "length_ang": 1.842, "bond_order": 0.91, "charge": -0.81, "hydrogen_bonds_accepted": 0, "angle_from_the_leaving_atom": 117}, {"atoms": "Ti6–O9", "group": "OH₂", "length_ang": 2.13, "bond_order": 0.34, "charge": -0.74, "hydrogen_bonds_accepted": 0, "angle_from_the_leaving_atom": 90}, {"atoms": "Ti6–F10", "group": "F", "length_ang": 1.838, "bond_order": 0.74, "charge": -0.54, "hydrogen_bonds_accepted": 0, "angle_from_the_leaving_atom": 97}]}, {"point": "saddle 2", "what": "Between the two ends of its descents, Ti6–F11 forms.", "unstable_mode_per_cm": "162i", "that_mode_mostly_changes": ["Ti6–F11"], "free_energy_at_25_C_kJ_per_mol": {"ωB97M-V": -13.5, "PBE0-D3(BJ)": 13.5, "r²SCAN-D4": -15.1, "LC-ωPBE-D3(BJ)": -1.5, "ωB97M-V in C-PCM": -12.8}, "energy_without_thermal_terms_by_ωB97M-V_kJ_per_mol": -120.9, "centre": "Ti6", "centre's_charge": 1.4, "centre's_neighbours": [{"atoms": "Ti6–O5", "group": "O(Ti), which leaves", "length_ang": 1.955, "bond_order": 0.59, "charge": -0.69, "hydrogen_bonds_accepted": 0}, {"atoms": "Ti6–O7", "group": "OH", "length_ang": 1.981, "bond_order": 0.59, "charge": -0.88, "hydrogen_bonds_accepted": 1, "angle_from_the_leaving_atom": 92}, {"atoms": "Ti6–O8", "group": "O", "length_ang": 1.665, "bond_order": 1.83, "charge": -0.76, "hydrogen_bonds_accepted": 0, "angle_from_the_leaving_atom": 104}, {"atoms": "Ti6–O9", "group": "OH₂", "length_ang": 2.251, "bond_order": 0.24, "charge": -0.73, "hydrogen_bonds_accepted": 0, "angle_from_the_leaving_atom": 158}, {"atoms": "Ti6–F10", "group": "F", "length_ang": 1.926, "bond_order": 0.52, "charge": -0.61, "hydrogen_bonds_accepted": 1, "angle_from_the_leaving_atom": 91}, {"atoms": "Ti6–F11", "group": "F", "length_ang": 2.393, "bond_order": 0.15, "charge": -0.72, "hydrogen_bonds_accepted": 1, "angle_from_the_leaving_atom": 90}]}, {"point": "intermediate 2", "what": "an intermediate with the bond whole, and a new group other than water on the metal", "molecules": "Ti₂H₅O₆F₂⁻ + 4 H₂O", "free_energy_at_25_C_kJ_per_mol": {"ωB97M-V": -42.6, "PBE0-D3(BJ)": -38.5, "r²SCAN-D4": -49.9, "LC-ωPBE-D3(BJ)": -37.6, "ωB97M-V in C-PCM": -44.1}, "energy_without_thermal_terms_by_ωB97M-V_kJ_per_mol": -152.3, "centre": "Ti6", "centre's_charge": 1.44, "centre's_neighbours": [{"atoms": "Ti6–O5", "group": "O(Ti), which leaves", "length_ang": 1.922, "bond_order": 0.64, "charge": -0.79, "hydrogen_bonds_accepted": 0}, {"atoms": "Ti6–O7", "group": "O", "length_ang": 1.659, "bond_order": 1.83, "charge": -0.76, "hydrogen_bonds_accepted": 0, "angle_from_the_leaving_atom": 112}, {"atoms": "Ti6–O9", "group": "OH₂", "length_ang": 2.162, "bond_order": 0.32, "charge": -0.74, "hydrogen_bonds_accepted": 0, "angle_from_the_leaving_atom": 86}, {"atoms": "Ti6–F10", "group": "F", "length_ang": 1.899, "bond_order": 0.55, "charge": -0.61, "hydrogen_bonds_accepted": 1, "angle_from_the_leaving_atom": 133}, {"atoms": "Ti6–F11", "group": "F", "length_ang": 1.915, "bond_order": 0.54, "charge": -0.59, "hydrogen_bonds_accepted": 1, "angle_from_the_leaving_atom": 91}]}, {"point": "saddle 3", "what": "Between the two ends of its descents, Ti6–O5 breaks.", "unstable_mode_per_cm": "34i", "that_mode_mostly_changes": ["O5–Ti6"], "free_energy_at_25_C_kJ_per_mol": {"ωB97M-V": -12.9, "PBE0-D3(BJ)": 10.6, "r²SCAN-D4": -11.7, "LC-ωPBE-D3(BJ)": -5.5, "ωB97M-V in C-PCM": -14.9}, "energy_without_thermal_terms_by_ωB97M-V_kJ_per_mol": -117.2, "centre": "Ti6", "centre's_charge": 1.44, "centre's_neighbours": [{"atoms": "Ti6–O5", "group": "O(Ti), which leaves", "length_ang": 3.253, "bond_order": 0.04, "charge": -0.73, "hydrogen_bonds_accepted": 1}, {"atoms": "Ti6–O7", "group": "O", "length_ang": 1.655, "bond_order": 1.85, "charge": -0.75, "hydrogen_bonds_accepted": 0, "angle_from_the_leaving_atom": 179}, {"atoms": "Ti6–F10", "group": "F", "length_ang": 1.883, "bond_order": 0.59, "charge": -0.62, "hydrogen_bonds_accepted": 0, "angle_from_the_leaving_atom": 73}, {"atoms": "Ti6–F11", "group": "F", "length_ang": 1.926, "bond_order": 0.5, "charge": -0.6, "hydrogen_bonds_accepted": 1, "angle_from_the_leaving_atom": 74}, {"atoms": "Ti6–O12", "group": "OH₂", "length_ang": 2.196, "bond_order": 0.28, "charge": -0.74, "hydrogen_bonds_accepted": 0, "angle_from_the_leaving_atom": 82}, {"atoms": "Ti6–O13", "group": "OH", "length_ang": 1.929, "bond_order": 0.68, "charge": -0.84, "hydrogen_bonds_accepted": 1, "angle_from_the_leaving_atom": 76}], "other_imaginary_modes_counted_as_real_per_cm": ["65i"]}, {"point": "the products' complex", "molecules": "TiH₈O₆ + TiH₅O₄F₂⁻", "free_energy_at_25_C_kJ_per_mol": {"ωB97M-V": -17.9, "PBE0-D3(BJ)": 5.2, "r²SCAN-D4": -23.8, "LC-ωPBE-D3(BJ)": -6.0, "ωB97M-V in C-PCM": -28.2}, "energy_without_thermal_terms_by_ωB97M-V_kJ_per_mol": -113.3, "centre": "Ti6", "centre's_charge": 1.45, "centre's_neighbours": [{"atoms": "Ti6–O5", "group": "OH(Ti), which leaves", "length_ang": 3.949, "bond_order": 0, "charge": -0.77, "hydrogen_bonds_accepted": 0}, {"atoms": "Ti6–O7", "group": "OH₂", "length_ang": 2.186, "bond_order": 0.29, "charge": -0.75, "hydrogen_bonds_accepted": 0}, {"atoms": "Ti6–O8", "group": "O", "length_ang": 1.683, "bond_order": 1.67, "charge": -0.75, "hydrogen_bonds_accepted": 1}, {"atoms": "Ti6–O9", "group": "OH", "length_ang": 1.948, "bond_order": 0.64, "charge": -0.85, "hydrogen_bonds_accepted": 1}, {"atoms": "Ti6–F10", "group": "F", "length_ang": 1.881, "bond_order": 0.62, "charge": -0.61, "hydrogen_bonds_accepted": 0}, {"atoms": "Ti6–F11", "group": "F", "length_ang": 1.903, "bond_order": 0.57, "charge": -0.63, "hydrogen_bonds_accepted": 0}, {"atoms": "Ti6–O13", "group": "OH₂", "length_ang": 2.521, "bond_order": 0.12, "charge": -0.76, "hydrogen_bonds_accepted": 0}]}], "barrier": {"at_25_C_kJ_per_mol": {"ωB97M-V": 29.7, "PBE0-D3(BJ)": 49.1, "r²SCAN-D4": 38.3, "LC-ωPBE-D3(BJ)": 32.1, "ωB97M-V in C-PCM": 29.1}, "range_over_the_methods_kJ_per_mol": 20.0, "that_range_as_percent_of_ωB97M-V's_barrier": 67, "by_ωB97M-V_it_runs": "from intermediate 2 to saddle 3", "its_parts_by_ωB97M-V_kJ_per_mol": {"energy_in_a_vacuum": 88.7, "the_continuum": -53.6, "zero_point_energy": -5.6, "thermal_enthalpy": 0.6, "minus_T_times_entropy": -0.4}, "the_same_rise_by_the_structures'_B3LYP-D4_kJ_per_mol": 50.3}, "rates": [{"celsius": 25, "barrier_by_ωB97M-V_kJ_per_mol": 29.7, "log10_of_the_rate_per_second_with_1_mol_per_L_of_etchant": {"ωB97M-V": 7.6, "PBE0-D3(BJ)": 4.2, "r²SCAN-D4": 6.1, "LC-ωPBE-D3(BJ)": 7.2, "ωB97M-V in C-PCM": 7.7}}, {"celsius": 80, "barrier_by_ωB97M-V_kJ_per_mol": 29.9, "log10_of_the_rate_per_second_with_1_mol_per_L_of_etchant": {"ωB97M-V": 8.4, "PBE0-D3(BJ)": 5.6, "r²SCAN-D4": 7.2, "LC-ωPBE-D3(BJ)": 6.7, "ωB97M-V in C-PCM": 8.6}}], "ways_into_side_wells": [{"from": "intermediate 1", "to": "an intermediate with the bond whole, and a new group other than water on the metal", "point": "saddle 4", "what": "Between the two ends of its descents, H18 moves from F11 to O5.", "unstable_mode_per_cm": "379i", "that_mode_mostly_changes": ["F11–H18", "O5–H18"], "free_energy_at_25_C_kJ_per_mol": {"ωB97M-V": 6.9, "PBE0-D3(BJ)": 18.8, "r²SCAN-D4": -5.2, "LC-ωPBE-D3(BJ)": 13.2, "ωB97M-V in C-PCM": -6.6}, "energy_without_thermal_terms_by_ωB97M-V_kJ_per_mol": -92.3, "centre": "Ti6", "centre's_charge": 1.53, "centre's_neighbours": [{"atoms": "Ti6–O5", "group": "OH(Ti), which leaves", "length_ang": 1.901, "bond_order": 0.73, "charge": -0.81, "hydrogen_bonds_accepted": 0}, {"atoms": "Ti6–O7", "group": "OH", "length_ang": 1.829, "bond_order": 1.01, "charge": -0.78, "hydrogen_bonds_accepted": 0, "angle_from_the_leaving_atom": 92}, {"atoms": "Ti6–O8", "group": "OH", "length_ang": 1.889, "bond_order": 0.79, "charge": -0.8, "hydrogen_bonds_accepted": 1, "angle_from_the_leaving_atom": 95}, {"atoms": "Ti6–O9", "group": "OH₂", "length_ang": 2.161, "bond_order": 0.31, "charge": -0.73, "hydrogen_bonds_accepted": 0, "angle_from_the_leaving_atom": 85}, {"atoms": "Ti6–F10", "group": "F", "length_ang": 1.867, "bond_order": 0.67, "charge": -0.57, "hydrogen_bonds_accepted": 0, "angle_from_the_leaving_atom": 165}, {"atoms": "Ti6–O13", "group": "OH₂", "length_ang": 2.246, "bond_order": 0.25, "charge": -0.74, "hydrogen_bonds_accepted": 0, "angle_from_the_leaving_atom": 86}], "other_changing_bonds": [{"atoms": "O5–H18", "length_ang": 1.173, "bond_order": 0.45}, {"atoms": "F11–H18", "length_ang": 1.181, "bond_order": 0.37}]}, {"from": "an intermediate with the bond whole, and a new group other than water on the metal", "to": "an intermediate with the bond whole, and a new group other than water on the metal", "point": "saddle 5", "what": "Between the two ends of its descents, Ti6–F11 forms.", "unstable_mode_per_cm": "61i", "that_mode_mostly_changes": ["Ti6–F11"], "free_energy_at_25_C_kJ_per_mol": {"ωB97M-V": 4.1, "PBE0-D3(BJ)": 30.7, "r²SCAN-D4": 1.7, "LC-ωPBE-D3(BJ)": 16.6, "ωB97M-V in C-PCM": -7.3}, "energy_without_thermal_terms_by_ωB97M-V_kJ_per_mol": -110.7, "centre": "Ti6", "centre's_charge": 1.45, "centre's_neighbours": [{"atoms": "Ti6–O5", "group": "OH(Ti), which leaves", "length_ang": 2.023, "bond_order": 0.48, "charge": -0.81, "hydrogen_bonds_accepted": 0}, {"atoms": "Ti6–O7", "group": "O", "length_ang": 1.67, "bond_order": 1.77, "charge": -0.74, "hydrogen_bonds_accepted": 1, "angle_from_the_leaving_atom": 96}, {"atoms": "Ti6–O8", "group": "OH₂", "length_ang": 2.291, "bond_order": 0.23, "charge": -0.74, "hydrogen_bonds_accepted": 0, "angle_from_the_leaving_atom": 82}, {"atoms": "Ti6–O9", "group": "OH", "length_ang": 1.946, "bond_order": 0.62, "charge": -0.84, "hydrogen_bonds_accepted": 2, "angle_from_the_leaving_atom": 91}, {"atoms": "Ti6–F10", "group": "F", "length_ang": 1.877, "bond_order": 0.63, "charge": -0.6, "hydrogen_bonds_accepted": 0, "angle_from_the_leaving_atom": 157}, {"atoms": "Ti6–F11", "group": "F", "length_ang": 2.429, "bond_order": 0.15, "charge": -0.74, "hydrogen_bonds_accepted": 2, "angle_from_the_leaving_atom": 72}]}, {"from": "intermediate 2", "to": "an intermediate with the bond whole, and a new group other than water on the metal", "point": "saddle 6", "what": "Between the two ends of its descents, H22 moves from O14 to O5.", "unstable_mode_per_cm": "507i", "that_mode_mostly_changes": ["O5–H22", "O14–H22"], "free_energy_at_25_C_kJ_per_mol": {"ωB97M-V": 7.4, "PBE0-D3(BJ)": 2.5, "r²SCAN-D4": -10.5, "LC-ωPBE-D3(BJ)": 6.7, "ωB97M-V in C-PCM": 5.0}, "energy_without_thermal_terms_by_ωB97M-V_kJ_per_mol": -103.2, "centre": "Ti6", "centre's_charge": 1.47, "centre's_neighbours": [{"atoms": "Ti6–O5", "group": "O(Ti), which leaves", "length_ang": 1.947, "bond_order": 0.61, "charge": -0.86, "hydrogen_bonds_accepted": 1}, {"atoms": "Ti6–O7", "group": "O", "length_ang": 1.673, "bond_order": 1.71, "charge": -0.76, "hydrogen_bonds_accepted": 1, "angle_from_the_leaving_atom": 111}, {"atoms": "Ti6–O9", "group": "OH₂", "length_ang": 2.203, "bond_order": 0.29, "charge": -0.75, "hydrogen_bonds_accepted": 0, "angle_from_the_leaving_atom": 83}, {"atoms": "Ti6–F10", "group": "F", "length_ang": 1.877, "bond_order": 0.63, "charge": -0.6, "hydrogen_bonds_accepted": 0, "angle_from_the_leaving_atom": 92}, {"atoms": "Ti6–F11", "group": "F", "length_ang": 1.873, "bond_order": 0.62, "charge": -0.6, "hydrogen_bonds_accepted": 0, "angle_from_the_leaving_atom": 134}], "other_changing_bonds": [{"atoms": "O5–H22", "length_ang": 1.298, "bond_order": 0.34}, {"atoms": "O14–H22", "length_ang": 1.141, "bond_order": 0.49}]}], "net_reaction": {"about": "That bond's reaction with the neutral reagent, between separate molecules in the continuum with no explicit water, each at 1 mol/L but for water, which is pure. Against eight measured equilibria, ωB97M-V's net reactions are 28 kJ/mol (109%) too favourable for the four in which HF replaces a borate's OH, and 6 (47%) off on average for the rest. Against the NBS tables (Wagman et al., J. Phys. Chem. Ref. Data 11, Suppl. 2, 1982), ωB97M-V in SMD hydrates a lone HF 14 kJ/mol (43%) too weakly, and a water 4 kJ/mol (16%) too strongly, which by itself makes the side with HF too high.", "smiles": "F + [OH][Ti]([OH])([OH])[O][Ti]([OH])([OH])[OH] >> [OH][Ti]([OH])([OH])[F] + [OH][Ti]([OH])([OH])[OH]", "free_energy_at_25_C_kJ_per_mol": {"ωB97M-V": -37.7, "PBE0-D3(BJ)": -33.2, "r²SCAN-D4": -36.6, "LC-ωPBE-D3(BJ)": -39.4, "CCSD(T)": -19.1, "ωB97M-V in C-PCM": -35.1}, "energy_without_thermal_terms_by_ωB97M-V_kJ_per_mol": -18.0}, "other_saddles_or_held_points": {"about": "These are the structures' own B3LYP-D4 energies, with no thermal terms, above the reactants' complex. None is on the paths above.", "list": [{"between": ["the products' complex", "an intermediate with the bond whole, and a new group other than water on the metal"], "is_a_saddle": true, "energy_kJ_per_mol": -17.8, "changing_bonds_ang": ["O–Ti 3.32"]}, {"between": ["the products' complex", "an intermediate with the bond whole, and a new group other than water on the metal"], "is_a_saddle": true, "energy_kJ_per_mol": 22.6, "changing_bonds_ang": ["O–Ti 2.85"]}]}, "starts_in_the_search": 9318, "series": ["M(OH)₃–OM(OH)₃, in which what changes is the element M", "Ti(OH)₃–OTi(OH)₃ with each etchant"], "structures_ang": {"the separate cluster": ["O -1.790 0.089 1.139", "Ti -1.067 1.429 0.166", "O -0.587 2.858 1.194", "O -2.197 2.038 -1.131", "O 0.405 0.627 -0.563", "Ti 1.207 -0.985 -0.468", "O 2.856 -0.917 0.282", "O 0.030 -1.947 0.574", "O 1.415 -1.752 -2.107", "H -1.312 -0.775 1.121", "H -0.229 2.789 2.094", "H -2.827 1.477 -1.610", "H 3.134 -0.312 0.989", "H 0.258 -2.747 1.076", "H 0.703 -1.872 -2.757"], "the reactants' complex": ["O 1.351 2.221 -2.991", "Ti 0.364 1.110 -1.918", "O 1.138 -0.524 -1.713", "O -1.261 0.895 -2.679", "O 0.185 1.833 -0.261", "Ti -0.559 1.688 1.389", "O -1.782 0.325 1.360", "O 0.719 1.278 2.598", "O -1.352 3.256 1.889", "F 1.504 -1.283 2.397", "F -0.563 -2.076 1.815", "O 2.978 -0.936 0.184", "O -2.827 -0.603 -1.087", "O -0.749 -2.444 -0.927", "H 2.317 2.302 -2.949", "H 1.855 -0.689 -1.035", "H -1.937 0.369 -2.160", "H -1.438 -0.579 1.558", "H 1.112 0.369 2.589", "H -1.941 3.776 1.318", "H 0.451 -1.710 2.104", "H 3.500 -1.740 0.037", "H 2.472 -1.104 1.013", "H -2.621 -0.161 -0.234", "H -2.189 -1.359 -1.090", "H -0.070 -1.811 -1.254", "H -0.658 -2.405 0.047"], "saddle 1": ["O 0.244 -0.014 -3.282", "Ti 0.621 0.454 -1.515", "O 2.168 -0.609 -1.277", "O -0.621 -1.459 -1.124", "O 0.422 0.731 0.344", "Ti -0.181 0.100 1.897", "O 1.291 -0.575 2.711", "O -1.239 -1.404 1.543", "O -0.819 1.359 3.095", "F -2.415 1.237 0.887", "F -3.902 -0.486 1.302", "O 3.402 -0.983 1.077", "O -1.428 1.266 -1.500", "O 1.374 2.090 -1.932", "H -0.458 -0.612 -3.577", "H 1.778 2.624 -1.230", "H -2.213 -1.320 1.543", "H 2.113 -0.730 2.168", "H -0.873 -1.566 -0.171", "H -1.581 1.837 2.723", "H -3.273 0.322 1.103", "H 4.066 -0.282 1.165", "H 2.579 -1.004 -2.061", "H -1.858 1.256 -0.598", "H 2.985 -0.835 0.185", "H -2.054 0.864 -2.119", "H -0.127 -2.260 -1.356"], "intermediate 1": ["O -0.056 2.100 -0.937", "Ti 0.622 0.841 -2.001", "O 0.508 1.308 -3.765", "O 2.395 0.616 -1.497", "O -0.257 -0.729 -1.765", "Ti -0.733 -2.087 -0.652", "O -2.427 -1.993 0.132", "O 0.620 -3.195 -0.073", "O -0.194 -0.911 1.040", "F -1.286 -3.262 -1.953", "F -1.021 1.549 1.338", "O -3.459 0.510 0.913", "O 2.362 -0.173 1.174", "O 1.337 2.085 2.420", "H -0.477 1.924 -0.032", "H 0.394 2.222 -4.071", "H 3.018 0.143 -2.072", "H -3.152 -2.436 -0.339", "H 1.079 -3.085 0.774", "H 0.789 -0.728 1.104", "H 2.134 0.659 1.655", "H -3.149 -0.381 0.640", "H -2.620 0.987 1.102", "H -0.611 -0.013 1.147", "H 2.484 0.105 0.238", "H 1.285 2.018 3.385", "H 0.414 1.924 2.097"], "saddle 2": ["O -0.862 2.025 2.384", "Ti -0.433 0.496 1.406", "O 0.931 -0.232 2.478", "O -1.955 -0.551 2.688", "O 0.507 1.137 0.090", "Ti 0.826 1.012 -1.835", "O -1.108 0.838 -2.229", "O 1.076 2.592 -2.298", "O 1.103 0.057 -3.854", "F 2.629 0.401 -1.541", "F 0.431 -1.347 -1.768", "O -2.161 0.769 0.141", "O 3.118 -0.890 0.848", "O -0.586 -1.481 0.491", "H -1.202 1.954 3.289", "H 2.920 -0.428 0.006", "H -2.351 -1.351 2.306", "H -2.698 -0.012 3.004", "H -1.835 0.824 -0.826", "H 0.972 -0.863 -3.541", "H 0.712 -0.747 3.270", "H 2.359 -0.677 1.436", "H -1.295 -0.088 -2.452", "H 2.008 0.095 -4.202", "H -0.170 -1.471 -0.450", "H -0.091 -2.147 0.991", "H -2.847 0.084 0.168"], "intermediate 2": ["O 1.158 0.065 2.031", "Ti 0.048 -1.228 1.314", "O -0.463 -2.379 2.659", "O 0.953 -2.099 -0.031", "O -1.353 -0.461 0.576", "Ti -1.744 0.587 -0.988", "O -3.223 1.330 -0.872", "O 2.019 1.736 -0.006", "O -0.664 2.181 -0.005", "F -0.675 1.161 -2.449", "F -2.166 -0.991 -1.987", "O -0.605 -3.159 -1.982", "O 1.764 -0.135 -1.927", "O -0.737 2.046 2.718", "H 0.322 2.117 -0.085", "H -1.386 -2.587 2.872", "H 0.431 -2.573 -0.734", "H 1.588 0.688 1.396", "H 2.095 1.098 -0.764", "H -0.815 2.219 0.975", "H 0.922 0.243 -2.250", "H -0.024 1.370 2.669", "H -1.198 -2.374 -2.059", "H 2.731 2.385 -0.107", "H 1.498 -0.841 -1.294", "H -0.143 -3.210 -2.832", "H -0.335 2.808 3.163"], "saddle 3": ["O 1.743 2.291 0.564", "Ti 1.592 0.429 0.215", "O 0.034 0.459 1.841", "O 1.402 -1.670 0.727", "O 0.495 0.332 -1.047", "Ti -2.194 -1.489 -0.849", "O -3.561 -2.418 -0.766", "O -1.320 2.280 -1.242", "O 2.909 0.195 2.300", "F -1.603 -1.583 -2.635", "F -2.159 -0.426 0.757", "O -3.127 0.369 -1.557", "O -0.793 -2.639 -0.187", "O 3.290 0.107 -0.562", "H 2.639 0.821 2.991", "H -0.828 0.122 1.479", "H 1.497 -1.880 1.669", "H 1.075 2.868 0.165", "H 0.531 -2.091 0.410", "H 3.844 0.394 2.137", "H -0.139 1.372 2.118", "H 3.325 -0.223 -1.472", "H -2.511 1.158 -1.478", "H -1.143 2.800 -2.039", "H -1.032 -3.516 0.145", "H -3.381 0.329 -2.492", "H -0.582 1.610 -1.193"], "the products' complex": ["O 0.753 -1.090 -1.072", "Ti -0.958 -1.845 -0.608", "O -1.337 -2.488 -2.337", "O -2.112 -3.053 0.254", "O -1.912 -0.331 -0.534", "Ti 0.612 2.223 1.112", "O 1.132 1.471 -0.873", "O 0.874 0.770 1.920", "O -1.222 1.927 0.525", "F 0.162 3.399 2.510", "F 2.355 2.970 0.948", "O 0.508 -3.871 -0.362", "O 0.245 4.266 -0.319", "O -0.117 -1.593 1.448", "H 1.567 -1.535 -0.795", "H 1.052 4.798 -0.232", "H -1.785 -3.919 0.542", "H -0.864 -2.072 -3.075", "H -0.466 4.848 -0.009", "H -1.638 0.554 -0.111", "H -1.604 2.623 -0.031", "H 1.050 -3.771 0.437", "H 2.070 1.621 -1.069", "H 0.984 0.472 -0.968", "H 0.274 -0.683 1.644", "H -0.772 -1.763 2.141", "H 1.149 -3.927 -1.087"], "saddle 4": ["O 2.552 -2.429 1.110", "Ti 1.056 -1.307 0.777", "O 0.263 -0.961 2.220", "O 0.041 -2.704 -0.103", "O 0.342 -0.046 -0.577", "Ti -0.394 1.706 -0.539", "O 0.003 1.987 -2.302", "O 1.102 2.493 0.304", "O -2.267 0.742 -1.022", "F -1.500 3.191 -0.306", "F 0.776 -0.573 -2.827", "O -2.385 -1.871 -0.774", "O -1.128 1.192 1.521", "O 2.545 0.320 0.857", "H 3.043 -2.323 1.938", "H 2.106 1.208 0.729", "H -0.001 -3.557 0.353", "H 0.566 -0.371 -1.683", "H 0.961 3.086 1.058", "H -2.311 -0.260 -0.924", "H -3.049 1.101 -0.576", "H -1.472 -2.219 -0.541", "H -2.613 -2.288 -1.618", "H -0.651 0.396 1.898", "H -0.996 1.908 2.160", "H 3.084 0.380 1.660", "H 0.325 1.200 -2.794"], "saddle 5": ["O 0.248 -0.941 -2.560", "Ti -0.069 0.689 -1.806", "O 1.927 0.562 -0.886", "O -1.845 1.075 -2.229", "O -0.703 -0.323 -0.146", "Ti 0.048 -1.894 0.884", "O 0.388 -2.823 -0.462", "O -2.178 -2.386 1.110", "O 1.693 -0.918 1.242", "F 0.247 -3.091 2.317", "F -1.143 -0.483 2.462", "O 0.520 1.508 2.137", "O -0.068 2.365 -0.348", "O 0.692 1.827 -3.043", "H -0.206 0.862 2.357", "H 1.926 0.009 -0.041", "H -2.023 1.820 -2.823", "H 1.241 0.886 1.916", "H -2.266 -1.703 1.816", "H 2.323 1.416 -0.657", "H 0.139 2.095 0.597", "H -1.189 0.215 0.500", "H 2.501 -1.433 1.390", "H -2.350 -3.239 1.541", "H -0.917 2.833 -0.313", "H 0.320 -1.721 -1.956", "H 0.743 2.793 -2.997"], "saddle 6": ["O 1.043 2.630 0.550", "Ti -0.427 2.258 -0.194", "O -1.618 3.673 0.123", "O -0.193 1.940 -2.043", "O -1.086 0.617 0.466", "Ti -2.277 -0.643 -0.419", "O -2.054 -2.200 0.151", "O 1.733 -1.539 -0.724", "O -0.631 -0.765 -1.878", "F -3.750 -0.039 0.576", "F -3.285 -0.583 -1.997", "O 2.516 0.485 0.995", "O 0.296 -2.869 1.272", "O 0.321 -0.415 2.170", "H -0.435 0.167 -2.151", "H -2.508 3.607 -0.259", "H 0.636 2.163 -2.492", "H 2.080 1.368 0.805", "H 2.122 -0.809 -0.185", "H 0.216 -1.076 -1.468", "H 0.908 -2.625 0.543", "H -0.362 0.072 1.396", "H 3.381 0.669 1.390", "H 2.432 -1.827 -1.329", "H -0.601 -2.748 0.862", "H 1.234 -0.107 1.899", "H 0.311 -1.404 1.941"]}, "run_times": ["search by a learned potential (OrbMol-v2) plus a model of solvation (27 atoms): 1,178 s on 32 vCPUs (AMD EPYC).", "convergence of saddles, with the descents to their ends, by B3LYP-D4 in C-PCM water, in PySCF, 32 runs (27 atoms): 223 to 2,707 s each on 16 vCPUs (AMD EPYC, Intel Xeon).", "relaxation of the lowest candidates by B3LYP-D4 in C-PCM water, in PySCF, 9 runs (27 atoms): 178 to 855 s each on 16 vCPUs (AMD EPYC, Intel Xeon).", "search by a learned potential (OrbMol-v2) plus a model of solvation, 5 runs (12 to 27 atoms): 138 to 2,845 s each on 16 vCPUs (AMD EPYC, Intel Xeon).", "vibrations by B3LYP-D4 in C-PCM water, in PySCF, 13 runs (27 atoms): 731 to 1,269 s each on 32 vCPUs (AMD EPYC, Intel Xeon).", "def2-TZVPD single points in PySCF, in four functionals in SMD water, and in ωB97M-V also in C-PCM and a vacuum, 27 runs (27 atoms): 852 to 1,732 s each on 8 vCPUs (AMD EPYC, Intel Xeon).", "relaxation of the lowest candidates by B3LYP-D4 in C-PCM water, in PySCF (15 atoms): 377 s on 8 vCPUs (Intel Xeon).", "vibrations by B3LYP-D4 in C-PCM water, in PySCF (15 atoms): 313 s on 16 vCPUs (AMD EPYC).", "relaxation of the lowest candidates by B3LYP-D4 in C-PCM water, in PySCF, 7 runs (2 to 12 atoms): 12 to 163 s each on 4 vCPUs (AMD EPYC, Intel Xeon).", "vibrations by B3LYP-D4 in C-PCM water, in PySCF, 6 runs (2 to 12 atoms): 7 to 189 s each on 4 vCPUs (AMD EPYC, Intel Xeon).", "def2-TZVPD single points in PySCF, in four functionals in SMD water, and in ωB97M-V also in C-PCM and a vacuum, 6 runs (2 to 15 atoms): 11 to 500 s each on 4 vCPUs (AMD EPYC, Intel Xeon).", "search by a learned potential (OrbMol-v2) plus a model of solvation, 3 runs (2 to 9 atoms): 11 to 205 s each on 4 vCPUs (AMD EPYC, Intel Xeon)."]}